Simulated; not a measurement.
{"formula": "Tl3Bi2SbTe6", "space_group": "C2/m", "property": "effective masses", "method": {"name": "r²SCAN+rVV10 without spin–orbit coupling or phonons, as the bare bands' conductivity masses, averaged over each edge's carriers at 300 K", "program": "The DFT code and BoltzTraP2 26.3.1", "known_error": "In our tests on two lead chalcogenides, of whose gaps spin–orbit coupling takes much, masses without it were about four times the measured ones or more."}, "notes": ["A carrier's mass is the harmonic mean over directions.", "The distance to the next band is the least at one k-point, among the states within 0.1 eV of the edge.", "Coordinates of k are in the reciprocal axes of the conventional cell.", "The remaining notes are on the crystal's structure and ground state.", "The ground state's two gaps alone don't show whether spin–orbit coupling has inverted the bands.", "Without spin–orbit coupling, the gap in r²SCAN+rVV10 of a compound of Pb, Bi or Po can be far wider than the real one, as it is in PbTe and Bi₂Te₃.", "With spin–orbit coupling a gap in r²SCAN+rVV10 is usually too narrow, unless the bands are inverted, so it needn't be nearer the real one than the gap without."], "caution": "Some of these results are doubtful; see the notes after them.", "values": {"electron_mass_mₑ": 0.15, "electron_masses_by_direction_mₑ": {"at 2° from the normal to the ab plane": 0.21, "across that direction": 0.13}, "electron_density_of_states_mass_mₑ": 0.14, "effective_density_of_conduction_states_at_300_K_per_cm3": 1.2e+18, "conduction_bottom_at": "Γ", "distance_to_the_next_conduction_band_eV": 0.52, "hole_mass_mₑ": 0.14, "hole_masses_by_direction_mₑ": {"at 3° from the normal to the ab plane": 0.25, "across that direction": 0.12}, "hole_density_of_states_mass_mₑ": 0.14, "effective_density_of_valence_states_at_300_K_per_cm3": 1.3e+18, "valence_top_at": "Γ", "distance_to_the_next_valence_band_eV": 0.75}, "structure": {"cell": {"a": 7.783, "b": 13.482, "c": 8.245, "beta": 108.33}, "sites": [["Tl", "2a", 0, 0, 0], ["Tl", "4g", 0, 0.33, 0], ["Bi", "4h", 0, 0.1662, 0.5], ["Sb", "2d", 0, 0.5, 0.5], ["Te", "4i", 0.2478, 0, 0.7259], ["Te", "8j", 0.238, 0.3362, 0.7233]], "relaxed_in": "r²SCAN+rVV10", "starting_structure": "a calculated one from the Alexandria database"}, "ground_state": {"method": "r²SCAN+rVV10", "program": "dft", "energy_above_hull_meV_per_atom": 1, "magnetic_order": "none"}, "notes_on_the_results": {"notes": ["Spin–orbit coupling, which is left out, takes much of HSE06's gap, so the real masses may be far from these, and even several times lighter.", "Spin–orbit coupling may invert these bands, which would make these masses false.", "With spin–orbit coupling the conduction bottom is at the zone-boundary point k = (0, 1, 0), so the electrons' masses may differ from these.", "With spin–orbit coupling the valence top is at a point near k = (0.13, 0.37, 0.33), so the holes' masses may differ from these."]}, "run_times": {"this_property": ["r²SCAN+rVV10 single point with band energies, 6 runs (12 atoms, 4×4×4 k-mesh): from 10 s (bands at 46 k-points) to 30 s (bands at 320 k-points) on 16 vCPUs (AMD EPYC), summing to 1.9 min.", "BoltzTraP2, band interpolation and Boltzmann transport (12 atoms, 2 bands, 727 irreducible k-points): 22 s on 4 vCPUs (Intel Xeon).", "Together these used 33 vCPU-minutes."]}}